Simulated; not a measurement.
{"formula": "Fe2Pt2Cu", "space_group": "C2/m", "property": "magnetocrystalline anisotropy and orbital moments", "method": {"name": "r²SCAN with spin–orbit coupling, in the projected form, by second variation, summed by tetrahedra", "program": "dft", "known_error": "On 20 ferromagnetic metals in our tests, given their measured structures and orders, it had the measured easy direction for 16 and the anisotropy constant within a factor of two for 10, but another order can reverse its sign. r²SCAN has no unique form for spins that can tilt. On 60 random magnets with small cells, in the DFT code but with smearing, older PAW data and coarser k-meshes, the spin–orbit part in its multicollinear form, which we trust less, differed from the projected form's by a median of 21%, and had the other sign for 6. In the projected form, second variation came within 10% of self-consistent runs for 56 of the 58 of those that had both."}, "notes": ["The anisotropy field is 2K/M, the magnetic hardness is √(K/μ₀M²), and the bound on the energy product is for a coercivity as large as that field.", "With so heavy an element, second variation can be a third off a self-consistent result.", "The anisotropy is for 0 K, and includes the dipolar energy. We haven't tested the orbital moments against measurements.", "The remaining notes are on the crystal's structure and ground state.", "r²SCAN puts the magnetic metals Cr, Fe and Co too low in energy beside many of their compounds, so one that has been made can seem unstable, most of all where that element is among its competing phases.", "r²SCAN can give a metal moments that are too large, or that the real one lacks, and can choose the wrong order."], "values": {"anisotropy_constant_MJ_per_m3": 3.26, "anisotropy_energy_meV_per_magnetic_atom": 0.69, "easy_axis": "[0.65 0 1]", "hard_axis": "[4 0 −3]", "direction_is_clear_of_the_k_point_error": true, "anisotropy_field_T": 6.8, "magnetic_hardness_parameter": 1.68, "bound_on_the_energy_product_kJ_per_m3": 289, "spin_magnetisation_T": 1.2, "orbital_moments_μB": {"spins along [0.65 0 1]": {"Fe": 0.074, "Pt": 0.088, "Cu": -0.006}, "spins along b": {"Fe": 0.064, "Pt": 0.083, "Cu": -0.002}}}, "structure": {"cell": {"a": 8.238, "b": 3.842, "c": 6.017, "beta": 134.49}, "sites": [["Fe", "4i", 0.1993, 0, 0.6168], ["Pt", "4i", 0.4155, 0, 0.2078], ["Cu", "2a", 0, 0, 0]], "relaxed_in": "r²SCAN", "starting_structure": "a calculated one from the Alexandria database"}, "ground_state": {"method": "r²SCAN", "program": "dft", "energy_above_hull_meV_per_atom": 54, "magnetic_order": "ferromagnetic"}, "notes_on_the_results": {"notes": ["Spin–orbit coupling is added to the collinear state by second variation. In r²SCAN the spin moments within atomic spheres are Fe 3.22, Pt 0.37, Cu 0.06 μB. The magnetic atoms are taken to be those of Fe.", "The easiest direction is [0.65 0 1]. Spins along b cost 0.69 meV per magnetic atom more, and along [4 0 −3], the hardest, 1.00. The barrier between the first two is K = 3.26 MJ/m³, to within about 0.14 from the k-points and how they are summed.", "In meV per magnetic atom, the energy along b less that along [0.65 0 1] is made of +0.73 from spin–orbit coupling in second variation with smearing, −0.02 from removing the smearing and −0.01 from the dipolar fields between the atoms (without a sample's shape). Half the change in each element's spin–orbit energy is Fe +0.10, Pt +0.63, Cu +0.02. That splits what two elements cause together equally between them, and would add up to the first part if second order were exact.", "Orbital moments are means over a site's atoms, projected on orthogonalised (Löwdin) atomic orbitals, in second variation, and positive where parallel to the atom's spin.", "The dipolar part is summed over the spin density of the run without spin–orbit coupling. It leaves out each atom's field on itself, taking an atom to be all the points that lie nearest to it.", "In its projected form, r²SCAN sees the spin density only along the direction that is being tested, so a tilt of the spins away from that direction has no exchange field.", "The finest k-mesh has 4,800 points. The directions' energies are summed on it by tetrahedra, which have no smearing but converge more slowly with the k-mesh. The density, the spin and orbital moments and the elements' shares have a Gaussian smearing of 0.1 eV. The PAW data and the cutoff, of 627 eV, are the defaults of the DFT code."]}, "run_times": {"this_property": ["r²SCAN single point (5 atoms, 600 k-points, spin-polarised): 38 s on 4 vCPUs (Intel Xeon).", "NumPy and SciPy, dipolar sum over the spin density: 3 s on 4 vCPUs (Intel Xeon).", "r²SCAN single point with force-theorem magnetic anisotropy, continued from the converged state (5 atoms, 600 k-points, 4,800-point k-mesh for the non-self-consistent bands, spin-polarised): 6.0 min on 4 vCPUs (Intel Xeon).", "Together these used 27 vCPU-minutes."]}}